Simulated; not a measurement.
{"formula": "Bi2(SO4)3", "space_group": "C2/c", "property": "relaxed structure and formation energy", "method": {"name": "r²SCAN", "program": "dft", "known_error": "On oxides and halides in our tests, it missed measured formation enthalpies by 0.07 eV per atom and volumes by 1% on average. Its competing phases and elements may have used any of our builds. Put on one zero, their energies agreed within 0.13 meV per atom in nine of ten, but about one magnetic run in fifty ended in another state."}, "notes": ["DFT took every step of the relaxation. No distortion of lower symmetry was looked for, except any that an order of spins or orbitals brings, so the crystal may be unstable against one.", "The values with spin–orbit coupling rest on a further run, with no atom moved. All the others leave it out. In our tests on four compounds of Pb, formation energies lay 0.12 eV per atom below measured enthalpies on average without the coupling, and 0.03 below with it.", "The hull is built from a list of measured and predicted phases of these elements, in the same method. Most of those were relaxed by a learned potential and then loosely by DFT, which in a few left the potential's cell as it was.", "Without spin–orbit coupling, which lowers free atoms of Tl, Pb, Bi and Po, the cohesive energy is too high.", "A label such as S1 counts that element's sites, in the structure's order.", "A crystal with this formula and space group has been made, but this one began from another, predicted structure, and needn't have the same arrangement of atoms.", "The formation energy is relative to rhombohedral Bi, orthorhombic S₈ and O₂ molecules.", "With spin–orbit coupling a gap in r²SCAN is usually too narrow, so it needn't be nearer the real one than the gap without."], "caution": "Some of these results are doubtful; see the notes after them.", "values": {"formation_energy_eV_per_atom": -1.445, "energy_above_hull_meV_per_atom": 24, "cohesive_energy_eV_per_atom": 4.24, "band_gap_eV": 4.83, "gap_is_direct": false, "least_direct_gap_eV": 4.93, "density_g_per_cm3": 4.56, "volume_Å3_per_atom": 15.13, "magnetic_order": "none", "formation_energy_with_spin_orbit_eV_per_atom": -1.375, "band_gap_with_spin_orbit_eV": 3.73, "least_direct_gap_with_spin_orbit_eV": 3.83, "dimensions_of_bonding": 3, "is_polar": false, "nearest_neighbours_Å": {"S–O": 1.47, "Bi–O": 2.26}, "neighbours": {"Bi": "8 O at 2.26 to 2.92 Å", "S1 and S2": "4 O at 1.47 to 1.50 Å", "O1": "1 S at 1.50 Å and 2 Bi at 2.46 and 2.70 Å", "O2, O3, O4 and O5": "1 S at 1.47 to 1.49 Å and 1 Bi at 2.26 to 2.35 Å (S–O–Bi 111 to 154°)", "O6": "1 S at 1.48 Å and 2 Bi at 2.59 and 2.92 Å"}, "shortest_distances_of_other_pairs_Å": {"Bi–S": 3.2}, "lowest_mixture_of_other_formulas": [{"formula": "Bi2O(SO4)2", "space_group": "P-1", "share_of_atoms": 0.574, "formation_energy_eV_per_atom": -1.482}, {"formula": "Bi2S6O21", "space_group": "P-1", "share_of_atoms": 0.426, "formation_energy_eV_per_atom": -1.36, "structure_is_from": "the Materials Project"}], "energy_above_that_mixture_meV_per_atom": -14}, "measured": ["Measured on Bi2(SO4)3 (phase not stated): density 5.08 g/cm³.", "Measured on Bi2(SO4)3 (phase not stated): formation enthalpy -2544.3 kJ/mol (298 K).", "Measured on Bi2(SO4)3 (phase not stated): formation enthalpy -607.1 kcal/mol (298 K)."], "structure": {"cell": {"a": 15.853, "b": 9.142, "c": 8.698, "beta": 125.31}, "sites": [["Bi", "8f", 0.1162, 0.2584, 0.0415], ["S", "4e", 0, 0.4146, 0.25], ["S", "8f", 0.1555, 0.1113, 0.7481], ["O", "8f", 0.0692, 0.2155, 0.6932], ["O", "8f", 0.0711, 0.319, 0.2367], ["O", "8f", 0.0615, 0.4956, 0.9214], ["O", "8f", 0.1108, 0.0291, 0.1541], ["O", "8f", 0.2213, 0.1726, 0.6934], ["O", "8f", 0.2182, 0.0982, 0.9557]], "relaxed_in": "r²SCAN", "before_relaxation": {"source": "a calculated one from the Materials Project", "space_group": "C2/c", "cell": {"a": 14.331, "b": 9.276, "c": 9.336, "beta": 116.08}, "sites": [["Bi", "8f", 0.1167, 0.246, 0.0207], ["S", "4e", 0, 0.4408, 0.25], ["S", "8f", 0.1501, 0.1046, 0.6757], ["O", "8f", 0.0359, 0.1221, 0.6276], ["O", "8f", 0.0529, 0.3454, 0.1802], ["O", "8f", 0.0795, 0.4687, 0.8748], ["O", "8f", 0.1741, 0.0538, 0.1947], ["O", "8f", 0.1869, 0.1762, 0.5744], ["O", "8f", 0.2037, 0.1662, 0.8483]]}}, "notes_on_the_results": {"notes": ["The crystal's relaxation moved far from the starting structure.", "Through its 8 O, Bi shares edges with 2 Bi and 2 S, and corners with 4 S. Through its 4 O, S1 shares corners with 4 Bi. Through its 4 O, S2 shares edges with 2 Bi, and corners with 2 Bi.", "Started from a learned potential's guess instead, DFT ends with 34 of the 34 atoms over 0.15 Å from the places that are given, by up to 1.45 Å for O, in a cell that is strained by up to 14%. That is 209 meV higher for all 34 atoms together, though on another k-mesh.", "The crystal lies 24 meV per atom above another structure of this formula, one from the Materials Project in space group C2/c too but with its atoms arranged differently. That structure has a formation energy of −1.469 eV per atom and 14.3 Å³ per atom, and is listed with 34 atoms in its primitive cell. On its own mesh of k-points, that structure's gap is 5.0 eV in r²SCAN.", "No moments survive from a start with parallel spins.", "The band gap is indirect, from the zone-boundary point k = (1, 0, 0) to Γ. The least direct gap lies at Γ. Here k is in the reciprocal axes of the conventional cell.", "Without spin–orbit coupling, a wide gap in r²SCAN of an oxide of Bi is typically within about 10% of the measured edge of absorption."]}, "run_times": {"relaxation_and_ground_state": ["The learned potential PET-MAD, first guess at the structure, which DFT may not use (34 atoms): 19 s on 4 vCPUs (Intel Xeon).", "r²SCAN single point, 4 runs (34 atoms): from 10 s to 14 s (both of those: 72 k-points) on 16 vCPUs (AMD EPYC), summing to 47 s.", "r²SCAN single point (34 atoms, 16 k-points): 13 s on 4 vCPUs (AMD EPYC).", "r²SCAN relaxation, 5 runs (34 atoms): from 8 s (16 k-points, 2 steps) to 27 s (16 k-points, 13 steps) on 16 vCPUs (AMD EPYC), summing to 83 s.", "r²SCAN single point with band energies, 2 runs (34 atoms, 24 k-points): 9 s (bands at 10 k-points) and 22 s (bands at 65 k-points) on 16 vCPUs (AMD EPYC).", "r²SCAN+SOC single point with band energies, 2 runs (34 atoms, 16 k-points): 27 s (bands at 12 k-points) and 30 s (with a search for the band edges over many further k-points) on 16 vCPUs (AMD EPYC).", "Together these used 60 vCPU-minutes."]}}